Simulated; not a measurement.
{"formula": "La2MgIrO6", "space_group": "P2_1/c", "property": "a calculation that gave no result", "of": {"calculation": "the phonons' Boltzmann equation", "settings": {"functional": "r2SCAN", "temperature": 300, "grain": 100}}, "method": {"name": "the phonons' Boltzmann equation, for the crystal as relaxed in r²SCAN", "program": "dft"}, "notes": ["The remaining notes are on the crystal's structure and ground state.", "The ground state's band edges weren't searched for again with spin–orbit coupling, so its gap with that may be too wide. The ground state's two gaps alone don't show whether spin–orbit coupling has inverted the bands.", "The magnetic orders were compared without spin–orbit coupling, which is strong on Ir, and can change which is lowest.", "r²SCAN can choose the wrong magnetic order, or give one to a crystal that really has none."], "caution": "The crystal's structure or ground state is in some doubt; see the notes after the results.", "structure": {"cell": {"a": 5.542, "b": 5.593, "c": 9.712, "beta": 124.29}, "sites": [["La", "4e", 0.2428, 0.0428, 0.7489], ["Mg", "2a", 0, 0, 0], ["Ir", "2d", 0.5, 0, 0.5], ["O", "4e", 0.1703, 0.2054, 0.4574], ["O", "4e", 0.2524, 0.7126, 0.4561], ["O", "4e", 0.3283, 0.0177, 0.2492]], "relaxed_in": "r²SCAN", "starting_structure": "a calculated one from the Materials Project"}, "ground_state": {"method": "r²SCAN", "program": "dft", "energy_above_hull_meV_per_atom": 0, "magnetic_order": "antiferromagnetic"}, "notes_on_the_results": {"notes": ["The conductivity isn't settled, since in 1 of the first 2 pairs of displaced supercells the electrons settled with other magnetic moments than the crystal's at rest.", "The remaining notes are on the crystal's structure and ground state.", "Without a U, the gap in r²SCAN of a compound with moments on an open d shell can be several times too narrow.", "Spin–orbit coupling takes the ground state's largest spin moment from 0.44 to 0.27 μB."]}, "run_times": {"this_calculation": ["Drawing of randomly displaced supercells: 3 s on 4 vCPUs (Intel Xeon).", "r²SCAN single point, 4 runs (spin-polarised): from 6.8 min (120 atoms, 18 k-points) to 22 min (200 atoms, 12 k-points) on 16 vCPUs (AMD EPYC), summing to 52 min.", "Together these used 14 vCPU-hours."]}}